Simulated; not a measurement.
{"formula": "Li3PtIn3O8", "space_group": "R-3m", "property": "orbital make-up of the electronic states", "method": {"name": "r²SCAN, with Löwdin's projections of the states", "program": "our DFT code", "known_error": "In our tests on 61 crystals, our DFT code and VASP agreed within 0.05 eV on a centre and 1 point on a share nine times in ten, but another choice of orbitals often changes a share by 10 to 60% of itself, and typically moves a centre by 0.1 eV, or by 0.3 for an early metal's d and 0.7 for a metal's p."}, "notes": ["Our DFT code projects the states on free atoms' orbitals, made orthogonal by Löwdin's method, and our own script averages over energy, so counts and shares are approximate.", "A shell's centre is the mean energy of the middle 80% of its filled states, over all its element's atoms, and its marks are the means around their 10% and 90% points. Its count includes its share of the bonds, so a formally empty shell has one too.", "What a shell has below the lowest energy that is counted, as in the 2s bands of N, O and F, is left out, so its count can be short.", "Energies are from the valence-band top, and states are counted down to −12 eV, or −17 for In 5s. A shell may have gaps between its marks, so its centre is a mean and needn't be a level. Weight in a distant band can pull a mark far out, and the centre too.", "The shares of the highest filled and the lowest empty state are means over any states that are degenerate with them. Those within 0.3 eV can differ, since a flatter band nearby can outweigh that state.", "The rest of the states lies in shells that aren't named, such as most elements' outer s, or in no orbital, as between the atoms. At the lowest empty state it is so large that the named shells are a poor description. Most metals' empty p shells aren't projected on, so their neighbours' counts and shares take in part of that weight.", "These states are calculated without spin–orbit coupling, which would split In 5p and Pt 5d.", "The remaining notes are on the crystal's structure and ground state.", "In our tests on compounds of Rh, Ir, Pd, Pt or Au with oxygen or a halogen, the gap in r²SCAN was typically 30 to 50% narrower than HSE06's, which may itself be too wide.", "With spin–orbit coupling a gap in r²SCAN is usually too narrow, so it needn't be nearer the real one than the gap without."], "values": {"filled_shells": {"Pt 5d": {"electrons_per_atom": 7.6, "centre_eV": -3.16, "lower_mark_eV": -5.9, "upper_mark_eV": -0.2}, "In 5s": {"electrons_per_atom": 0.6, "centre_eV": -5.02, "lower_mark_eV": -6.2, "upper_mark_eV": -2.1}, "In 5p": {"electrons_per_atom": 0.7, "centre_eV": -3.68, "lower_mark_eV": -5.5, "upper_mark_eV": -1.5}, "O 2p": {"electrons_per_atom": 5.0, "centre_eV": -2.72, "lower_mark_eV": -5.3, "upper_mark_eV": -0.9}}, "shares_within_0.3_eV_of_the_valence_band_top_percent": {"O 2p": 53, "Pt 5d": 41, "In 5p": 2, "In 5s": 1, "the rest": 2}, "shares_within_0.3_eV_of_the_conduction_band_bottom_percent": {"Pt 5d": 37, "O 2p": 30, "In 5p": 11, "In 5s": 4, "the rest": 18}, "shares_of_the_highest_filled_state_percent": {"O 2p": 66, "Pt 5d": 28, "In 5s": 3, "the rest": 3}, "shares_of_the_lowest_empty_state_percent": {"In 5s": 25, "O 2p": 15, "Pt 5d": 2, "the rest": 57}}, "structure": {"cell": {"a": 6.354, "c": 14.679}, "sites": [["Li", "9d", 0.5, 0, 0.5], ["Pt", "3a", 0, 0, 0], ["In", "9e", 0.5, 0, 0], ["O", "6c", 0, 0, 0.2539], ["O", "18h", 0.1545, 0.8455, 0.0754]], "relaxed_in": "r²SCAN", "starting_structure": "a calculated one from the Alexandria database"}, "ground_state": {"method": "r²SCAN", "program": "our DFT code", "energy_above_hull_meV_per_atom": 35, "magnetic_order": "none"}, "run_times": {"this_property": ["Our DFT code, r²SCAN single point with density of states (15 atoms, 5×5×5 k-mesh, 11×11×11 k-mesh for the density of states): 13 s on 16 vCPUs (Intel Xeon)."]}}